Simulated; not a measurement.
{"formula": "WPt3", "space_group": "I4/mmm", "property": "optical response and colour of a metal", "method": {"name": "r²SCAN", "program": "dft", "known_error": "In our tests on 21 metals, its reflectance near 633 nm missed the measured one by 4 percentage points in the median, but by 19 to 28 in copper, TiN and AuAl₂, and in an earlier test by 38 in VN."}, "notes": ["The spectrum is that of independent particles, without local fields or spin–orbit coupling. The free electrons' damping isn't calculated, but taken as 0.1 eV. The transitions between bands are smeared by 0.1 eV, and their lifetimes, which would smooth peaks and dips, are left out.", "A reflectance is a flat surface's at normal incidence, and the colour is that of its mirror reflection in daylight. They and ε are means over polarisations. The film is free-standing and has that mean ε, and the sunlight is AM1.5G. The sphere is far smaller than the wavelength, and a value for a range is a mean over photon energy. The dip is the lowest clear local minimum from 390 to 750 nm, and its place is only rough.", "The lowest plasmon is taken as the first energy at which ε₁ rises through zero with an ε₂ under 2, or under 5 if that zero is sharp."], "values": {"unscreened_plasma_energy_of_free_electrons_eV": 5.09, "least_unscreened_plasma_energy_over_polarisations_eV": 3.95, "polarisation_of_plasmon_and_onset": "across c", "lowest_plasmon_eV": null, "interband_onset_eV": null, "reflectance_percent": {"450 nm": 62, "550 nm": 57, "633 nm": 55, "650 nm": 55}, "permittivity_at_633_nm": {"ε1": 14, "ε2": 28}, "dip_in_reflectance": {"wavelength_nm": 660, "reflectance_percent": 55}, "interband_ε2": {"0.5 eV": 43, "0.75 eV": 34, "1 eV": 41, "1.25 eV": 33, "1.5 eV": 29, "2 eV": 28, "3 eV": 32, "5 eV": 7.9}, "colour_CIELAB": {"L*": 81, "a*": -2, "b*": -5, "C*": 5}, "sunlight_absorbed_by_an_opaque_piece_percent": 39, "daylight_through_a_10_nm_film_percent": 12, "width_of_hyperbolic_range_eV": 0.0, "absorption_of_a_small_sphere_in_water_um2_per_um3": {"400 to 700 nm": 6.8, "700 to 1350 nm": 3.6}, "mean_interband_ε2_from_800_to_2500_nm": 36}, "structure": {"cell": {"a": 3.89, "c": 8.031}, "sites": [["W", "2a", 0, 0, 0], ["Pt", "2b", 0, 0, 0.5], ["Pt", "4d", 0, 0.5, 0.25]], "relaxed_in": "r²SCAN", "starting_structure": "a calculated one from the Materials Project"}, "ground_state": {"method": "r²SCAN", "program": "dft", "energy_above_hull_meV_per_atom": 54, "magnetic_order": "none"}, "notes_on_the_results": {"notes": ["The free electrons' plasma energy is 5.09 eV (5.6 across c and 4.0 along c). The plasmon is given for light polarised across c, where the crystal conducts best. That polarisation's ε₁ first rises through zero at 1.47 eV, but with an ε₂ of 31 that is too damped to count as a plasmon. That polarisation has no plasmon up to 24 eV.", "Up to 8 eV, the mean ε₂ of the transitions between bands has a local peak of 47 at 2.5 eV. For light polarised across c, the ε₂ of the transitions between bands is already over 1 at 0.3 eV, the lowest energy that is looked at, so no onset is given.", "The absorption of a small sphere of it in water has no strong, clear peak between 0.5 and 5 eV, but rises to 57 μm² per μm³ by 5 eV. The sphere's plasmon needs ε₁ near −3.5 and a small ε₂.", "From 0.66 eV to 1.47 eV, ε₁ is negative for one polarisation and positive for another, and that is the widest of several such stretches. But to count as hyperbolic it has to be larger in size than ε₂ in both, and no such range is 0.05 eV wide. Within that stretch it comes nearest at 0.72 eV, where ε is −20 + 51i across c and 9.2 + 20i along c.", "The remaining notes are on the crystal's structure and ground state.", "Another structure of this formula, one from Alexandria in space group Pmmn, lies 39 meV per atom below the crystal."]}, "run_times": {"this_property": ["r²SCAN single point with independent-particle optics (4 atoms, 972 k-points, 486-point k-mesh for the optics, 75 bands, k·p interpolation between the k-points): 42 s on 4 vCPUs (Intel Xeon)."]}}